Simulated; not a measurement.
{"formula": "Ag2CdSnSe4", "space_group": "Pm", "property": "Bader charges", "method": {"name": "r²SCAN+rVV10, with Bader's analysis of the density", "program": "our DFT code", "known_error": "In our tests on over 100 crystals, our DFT code's and VASP's mean charges of an element differed by 0.01 e in the median, and by about 0.3 e at most, in perchlorates, where our DFT code's match a calculation with all the electrons."}, "notes": ["Sites are numbered by element in the order of the structure's list, and are given only where an element's atoms differ by 0.05 e or more.", "A Bader charge is not an oxidation state: in a salt it's usually smaller, and in an alloy it also counts how the atoms share the space.", "Our own script averages the atoms' charges, and gives any maximum of the density on a bond between two like atoms of a non-metal or metalloid to those atoms.", "Electrons between the atoms, as in an electride, count as an atom's unless the density has a maximum there.", "The values leave out spin–orbit coupling.", "The remaining notes are on the crystal's structure and ground state.", "r²SCAN+rVV10 puts Cu's and Ag's filled d levels too high, so such a compound's gap is typically 0.6 to 1.1 eV too narrow, and can close."], "caution": "The crystal's structure or ground state is in some doubt; see the notes after the results.", "values": {"mean_charges_e": {"Ag": 0.33, "Cd": 0.79, "Sn": 1.24, "Se": -0.67}, "charges_of_unlike_sites_e": {"Se1": -0.72, "Se2": -0.62, "Se3": -0.68, "Se4": -0.67}, "mean_basin_volumes_Å3": {"Ag": 24.1, "Cd": 21.6, "Sn": 22.5, "Se": 32.3}}, "structure": {"cell": {"a": 7.031, "b": 4.192, "c": 7.519, "beta": 89.52}, "sites": [["Ag", "1a", 0, 0, 0], ["Ag", "1a", 0.4876, 0, 0.3704], ["Cd", "1b", 0.0337, 0.5, 0.5001], ["Sn", "1b", 0.5033, 0.5, 0.8326], ["Se", "1a", 0.1259, 0, 0.3223], ["Se", "1a", 0.6266, 0, 1.0174], ["Se", "1b", 0.1446, 0.5, 0.8355], ["Se", "1b", 0.6471, 0.5, 0.5246]], "relaxed_in": "r²SCAN+rVV10", "starting_structure": "a calculated one from the Materials Project"}, "ground_state": {"method": "r²SCAN+rVV10", "program": "our DFT code", "energy_above_hull_meV_per_atom": 65, "magnetic_order": "none"}, "notes_on_the_results": {"notes": ["The remaining notes are on the crystal's structure and ground state.", "Another structure of this formula, one from OQMD in space group I-42m, lies 51 meV per atom below the crystal."]}, "run_times": {"this_property": ["Our DFT code, r²SCAN+rVV10 single point with Bader charges (8 atoms, 400 k-points): 29 s on 16 vCPUs (AMD EPYC)."]}}